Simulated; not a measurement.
{"material": "amorphous Lu₀.₇Zr₀.₃O₁.₆₅ on monolayer MoSe₂", "family": "amorphous insulators on monolayer channels", "design": {"channel": "MoSe2", "host": "Lu", "guest": "Zr", "share": 0.3, "nitrogen": 0}, "what": "one periodic stack of amorphous Lu₀.₇Zr₀.₃O₁.₆₅ and monolayer MoSe₂, with two interfaces", "formula": "Lu30Mo12Zr13H8O75Se24", "method": "A stack is periodic, with one perfect trigonal prismatic sheet of 12 formula units between the two faces of a film of the insulator. The film was melted and quenched alone by the learned potential PET-MAD, with every mass set to 25 u, and four hydrogens on each face, which extra anions balance (two H₂O in an oxide). Restraints kept it within 21 Å, the anions apart, and each hydrogen on an anion near its face. That potential, with D3's dispersion, laid the sheet on the film and set the stack's height. Then r²SCAN+rVV10 relaxed its atoms for up to about eight steps at Γ, and r²SCAN at one other k-point lined up the sheet and the film's middle by the potentials at their atoms. The insulator's edges are medians over 6 cells of the glass alone, which PET-MAD quenched and r²SCAN relaxed. They are from PBE0 with 1/ε∞ of exact exchange, in one snapshot of PET-MAD's zero-point and 300 K vibrations. The sheet is cut from the 2H crystal, as r²SCAN+rVV10 relaxes that. Its edges are the free sheet's in HSE06, each moved as spin–orbit coupling moves r²SCAN's. The code is our DFT code, but for the crystal, the spin–orbit shifts and the glass's ε∞, which are VASP's.", "check_against_measurements": {"summary": "This method failed its check, against 20 barriers for holes by photoemission on MoS₂ and WS₂ of one or more layers. A change of insulator was 1.31 eV off (root mean square), where 0.5 was allowed and predicting no change gives 1.28. The values were 1.0 eV off, and the worst, one each of TiO₂ and ZnO, 2.5 eV. Three changes of channel on silica were 0.95 eV off, against 0.57. Six conduction edges by internal photoemission were from 0.4 eV too low to 1.4 eV too high. These figures are from before hydrogen was tethered to the anions in the melt. The channel's gap, which the barrier for electrons subtracts, is unchecked, as are the density, the permittivity and the bonds.", "properties": {}}, "caveats": ["The barriers rest on the dipoles of the film's faces, which the potential and the assumed amount of hydrogen set, and the standard errors leave that out. The potential feels no long-range field, and nothing keeps a film unpolarised. So a stack's barriers are for the film's middle, between faces whose own can differ by 2 eV. An insulator that is grown on a sheet may meet it quite differently, and its screening of the sheet's gap isn't included.", "A stack has a gap if r²SCAN gives it over 0.3 eV at its one k-point. The others are averaged in, and the mean is unsound if they are the majority.", "By our own rule, a cell is partly crystallised if its cations' strongest Bragg peak is over half a perfect crystal's. Glassy ones have 0.15 to 0.4 of it, and some lie between.", "The hybrid's gaps of these glasses can miss those of real films by about 2 eV either way. Silica's is 9.9 eV against a measured 8.9 (Afanas'ev and Stesmans, 2000).", "The quick quench leaves defects in some films, such as molecules of water, or silicon with under four anions."], "this_stack": {"electron_barrier_ev": 2.699, "hole_barrier_ev": 1.325, "r2scan_gap_at_one_k_point_ev": 1.983}, "mean_of_all_stacks": {"electron_barrier_ev": 2.535, "hole_barrier_ev": 1.491, "percent_with_a_gap": 100.0}, "partly_crystallised": false, "strongest_bragg_peak_of_the_cations": 0.29, "closest_pair_across_without_hydrogen": {"atoms": "Se–O", "angstrom": 3.08}, "hydrogens_on_no_anion": 0, "quench_ps": 13.8, "structure_from_learned_potential": {"lattice_angstrom": [[11.46, 0.0, 0.0], [-5.73, 9.924, 0.0], [0.0, 0.0, 26.088]], "sites_fractional": [["Mo", 0.1623, 0.6779, 0.0472], ["Se", 0.827, 0.344, 0.9837], ["Se", 0.8286, 0.3435, 0.1098], ["Mo", 0.3287, 0.0101, 0.0465], ["Se", 0.9957, 0.677, 0.9833], ["Se", 0.9951, 0.6777, 0.1102], ["Mo", 0.162, 0.1764, 0.046], ["Se", 0.8286, 0.8432, 0.9828], ["Se", 0.83, 0.845, 0.1103], ["Mo", 0.3304, 0.5095, 0.0475], ["Se", 0.9954, 0.177, 0.9828], ["Se", 0.9958, 0.177, 0.1096], ["Mo", 0.4945, 0.8429, 0.0472], ["Se", 0.1653, 0.5115, 0.9851], ["Se", 0.1616, 0.5095, 0.1102], ["Mo", 0.4947, 0.3429, 0.0469], ["Se", 0.1626, 0.0099, 0.9828], ["Se", 0.162, 0.0105, 0.1095], ["Mo", 0.6623, 0.6785, 0.0474], ["Se", 0.33, 0.344, 0.9829], ["Se", 0.3274, 0.3415, 0.1102], ["Mo", 0.8295, 0.01, 0.0465], ["Se", 0.4954, 0.6765, 0.9839], ["Se", 0.4951, 0.6775, 0.1109], ["Mo", 0.6607, 0.1759, 0.0467], ["Se", 0.3286, 0.8431, 0.9834], ["Se", 0.3284, 0.8441, 0.1104], ["Mo", 0.8286, 0.5115, 0.0468], ["Se", 0.4954, 0.177, 0.983], ["Se", 0.4949, 0.1761, 0.1102], ["Mo", 0.9955, 0.8441, 0.0464], ["Se", 0.6608, 0.5119, 0.9844], ["Se", 0.6619, 0.5104, 0.1103], ["Mo", 0.9952, 0.3426, 0.0465], ["Se", 0.6606, 0.008, 0.9843], ["Se", 0.6625, 0.0103, 0.11], ["O", 0.068, 0.0699, 0.4548], ["Zr", 0.4673, 0.1899, 0.7798], ["O", 0.7877, 0.5431, 0.4156], ["Zr", 0.3739, 0.2929, 0.3471], ["O", 0.4691, 0.5051, 0.2175], ["Lu", 0.5867, 0.0205, 0.6876], ["O", 0.8883, 0.0216, 0.8499], ["O", 0.2963, 0.5905, 0.6147], ["O", 0.3253, 0.3211, 0.4134], ["O", 0.1456, 0.3287, 0.6762], ["Lu", 0.1003, 0.9233, 0.4145], ["O", 0.3192, 0.4936, 0.4901], ["O", 0.2706, 0.9456, 0.5894], ["O", 0.799, 0.3537, 0.5075], ["O", 0.1258, 0.2925, 0.5512], ["Zr", 0.4302, 0.0362, 0.4183], ["Zr", 0.3281, 0.829, 0.7582], ["Lu", 0.7732, 0.1844, 0.4594], ["Lu", 0.2907, 0.3675, 0.7458], ["O", 0.5741, 0.6177, 0.4462], ["O", 0.4018, 0.4899, 0.8075], ["O", 0.715, 0.4575, 0.8765], ["O", 0.7632, 0.1581, 0.8756], ["Lu", 0.8816, 0.5633, 0.4901], ["O", 0.1013, 0.0071, 0.6649], ["O", 0.5217, 0.7256, 0.3755], ["Lu", 0.2196, 0.7303, 0.457], ["Lu", 0.1596, 0.1922, 0.6208], ["Lu", 0.2973, 0.0465, 0.6793], ["Zr", 0.1114, 0.5483, 0.8087], ["Zr", 0.9347, 0.5603, 0.6349], ["Lu", 0.2335, 0.2672, 0.4872], ["O", 0.0585, 0.5286, 0.4745], ["O", 0.0131, 0.4604, 0.8798], ["Zr", 0.4945, 0.6147, 0.2806], ["O", 0.0448, 0.2699, 0.3504], ["Lu", 0.5962, 0.8211, 0.4564], ["O", 0.7633, 0.999, 0.4315], ["O", 0.9888, 0.2481, 0.452], ["O", 0.5461, 0.9228, 0.7685], ["O", 0.6623, 0.2214, 0.8034], ["O", 0.4336, 0.271, 0.836], ["O", 0.3059, 0.0381, 0.4748], ["O", 0.7936, 0.1678, 0.727], ["O", 0.4677, 0.1854, 0.3621], ["Lu", 0.7489, 0.0602, 0.7966], ["Lu", 0.079, 0.8751, 0.5456], ["Lu", 0.7175, 0.673, 0.3768], ["Lu", 0.3861, 0.7861, 0.3478], ["O", 0.1356, 0.6744, 0.7502], ["Zr", 0.6665, 0.3523, 0.3931], ["O", 0.8159, 0.9312, 0.7542], ["O", 0.5947, 0.2027, 0.4462], ["O", 0.4491, 0.4912, 0.6975], ["O", 0.616, 0.4063, 0.753], ["Lu", 0.9496, 0.0757, 0.3938], ["O", 0.8244, 0.3238, 0.3875], ["O", 0.9589, 0.3966, 0.5945], ["O", 0.368, 0.2128, 0.6224], ["Lu", 0.7133, 0.942, 0.5892], ["O", 0.9394, 0.0916, 0.6146], ["O", 0.5478, 0.1797, 0.6998], ["Lu", 0.3782, 0.5328, 0.4073], ["Lu", 0.4812, 0.691, 0.7931], ["Lu", 0.0354, 0.4147, 0.4043], ["O", 0.6592, 0.6976, 0.8239], ["O", 0.9658, 0.8012, 0.7603], ["O", 0.9005, 0.4557, 0.7974], ["Lu", 0.58, 0.4787, 0.8255], ["Lu", 0.7639, 0.3442, 0.7349], ["Lu", 0.53, 0.373, 0.6682], ["O", 0.5359, 0.997, 0.356], ["O", 0.8936, 0.8837, 0.5505], ["O", 0.3561, 0.4549, 0.3254], ["O", 0.9079, 0.8642, 0.3839], ["O", 0.0571, 0.7774, 0.4725], ["Lu", 0.4941, 0.6563, 0.6491], ["O", 0.3615, 0.8996, 0.6831], ["O", 0.1683, 0.0954, 0.5479], ["Zr", 0.3171, 0.7941, 0.6062], ["O", 0.862, 0.6765, 0.6608], ["O", 0.6022, 0.7553, 0.5362], ["O", 0.7254, 0.3971, 0.6295], ["O", 0.1364, 0.6775, 0.6426], ["O", 0.3813, 0.6819, 0.72], ["O", 0.1752, 0.0983, 0.3466], ["Lu", 0.9025, 0.8723, 0.6912], ["O", 0.9473, 0.6608, 0.5667], ["O", 0.3146, 0.9933, 0.7694], ["O", 0.2354, 0.6029, 0.3935], ["O", 0.5754, 0.4419, 0.3534], ["O", 0.5168, 0.8619, 0.6235], ["Zr", 0.3789, 0.1377, 0.5487], ["Lu", 0.1766, 0.5406, 0.6891], ["O", 0.7289, 0.127, 0.6287], ["O", 0.5515, 0.5361, 0.6018], ["Zr", 0.5234, 0.5388, 0.5212], ["O", 0.2511, 0.8717, 0.3869], ["O", 0.3089, 0.705, 0.8229], ["Lu", 0.8561, 0.8426, 0.8145], ["O", 0.4238, 0.3241, 0.52], ["O", 0.7173, 0.8044, 0.6453], ["Lu", 0.7688, 0.69, 0.5877], ["O", 0.6801, 0.6949, 0.3003], ["O", 0.4119, 0.7284, 0.2767], ["O", 0.7777, 0.1008, 0.5315], ["O", 0.2582, 0.7212, 0.5357], ["O", 0.3483, 0.2243, 0.7258], ["O", 0.7063, 0.5635, 0.52], ["O", 0.144, 0.4318, 0.7676], ["O", 0.444, 0.8741, 0.4474], ["Zr", 0.7399, 0.2674, 0.5757], ["Lu", 0.1524, 0.4914, 0.5457], ["Zr", 0.7966, 0.3547, 0.8599], ["O", 0.5469, 0.1403, 0.5603], ["Lu", 0.9305, 0.2455, 0.6611], ["O", 0.9512, 0.4404, 0.6919], ["Lu", 0.9634, 0.093, 0.5261], ["H", 0.5341, 0.496, 0.1973], ["H", 0.5533, 0.0569, 0.3278], ["H", 0.1453, 0.0405, 0.3171], ["H", 0.0981, 0.2956, 0.3198], ["H", 0.7672, 0.1187, 0.9077], ["H", 0.0108, 0.7495, 0.7554], ["H", 0.9136, 0.0631, 0.883], ["H", 0.0559, 0.464, 0.9122]]}, "structure_after_r2scan": {"lattice_angstrom": [[11.46, 0.0, 0.0], [-5.73, 9.924, 0.0], [0.0, 0.0, 26.088]], "sites_fractional": [["Mo", 0.1534, 0.6908, 0.0492], ["Se", 0.8193, 0.3563, 0.985], ["Se", 0.8197, 0.3564, 0.112], ["Mo", 0.3208, 0.0232, 0.0485], ["Se", 0.9873, 0.6898, 0.9845], ["Se", 0.9859, 0.6897, 0.1125], ["Mo", 0.154, 0.19, 0.0484], ["Se", 0.8194, 0.8557, 0.9849], ["Se", 0.821, 0.8572, 0.1127], ["Mo", 0.3226, 0.5228, 0.05], ["Se", 0.9868, 0.1896, 0.9849], ["Se", 0.9871, 0.1897, 0.1123], ["Mo", 0.4855, 0.8549, 0.0492], ["Se", 0.1576, 0.5249, 0.9874], ["Se", 0.1535, 0.5229, 0.1129], ["Mo", 0.4866, 0.3559, 0.0488], ["Se", 0.1538, 0.0229, 0.9848], ["Se", 0.1536, 0.0231, 0.112], ["Mo", 0.6531, 0.6905, 0.0494], ["Se", 0.3214, 0.3572, 0.985], ["Se", 0.3199, 0.3545, 0.113], ["Mo", 0.82, 0.0228, 0.0487], ["Se", 0.4867, 0.689, 0.9854], ["Se", 0.4873, 0.6904, 0.1137], ["Mo", 0.6526, 0.1891, 0.0485], ["Se", 0.3199, 0.8559, 0.9851], ["Se", 0.3199, 0.8568, 0.1129], ["Mo", 0.8202, 0.5237, 0.0482], ["Se", 0.4868, 0.19, 0.9845], ["Se", 0.4869, 0.1893, 0.1124], ["Mo", 0.9866, 0.856, 0.0485], ["Se", 0.6524, 0.5243, 0.9853], ["Se", 0.6543, 0.5231, 0.1122], ["Mo", 0.9866, 0.3559, 0.0488], ["Se", 0.651, 0.0203, 0.9856], ["Se", 0.6532, 0.0228, 0.1125], ["O", 0.0704, 0.0624, 0.4532], ["Zr", 0.4703, 0.1867, 0.7797], ["O", 0.7882, 0.5385, 0.4144], ["Zr", 0.3723, 0.2842, 0.3461], ["O", 0.4744, 0.5133, 0.2125], ["Lu", 0.5878, 0.0172, 0.6882], ["O", 0.8981, 0.0253, 0.8469], ["O", 0.297, 0.5872, 0.614], ["O", 0.3225, 0.3136, 0.412], ["O", 0.1479, 0.326, 0.6755], ["Lu", 0.0994, 0.9155, 0.4117], ["O", 0.32, 0.4884, 0.4892], ["O", 0.272, 0.9434, 0.5908], ["O", 0.7996, 0.3491, 0.5067], ["O", 0.1232, 0.286, 0.5502], ["Zr", 0.4306, 0.0296, 0.4188], ["Zr", 0.3296, 0.8251, 0.7584], ["Lu", 0.7761, 0.1804, 0.4589], ["Lu", 0.2931, 0.3635, 0.7451], ["O", 0.5753, 0.6113, 0.4454], ["O", 0.4047, 0.4865, 0.807], ["O", 0.7167, 0.4562, 0.8785], ["O", 0.7726, 0.1595, 0.8763], ["Lu", 0.883, 0.5584, 0.4889], ["O", 0.1048, 0.0073, 0.6662], ["O", 0.5254, 0.7189, 0.3733], ["Lu", 0.2207, 0.7246, 0.4564], ["Lu", 0.1592, 0.187, 0.6201], ["Lu", 0.2995, 0.0436, 0.6789], ["Zr", 0.1142, 0.545, 0.8093], ["Zr", 0.9374, 0.5587, 0.6345], ["Lu", 0.2336, 0.2624, 0.4864], ["O", 0.0605, 0.522, 0.4738], ["O", 0.0126, 0.4521, 0.8803], ["Zr", 0.493, 0.6107, 0.2794], ["O", 0.0457, 0.2656, 0.3485], ["Lu", 0.5988, 0.8153, 0.4556], ["O", 0.7684, 0.9935, 0.433], ["O", 0.9908, 0.2426, 0.4498], ["O", 0.5487, 0.9198, 0.7695], ["O", 0.6656, 0.217, 0.8042], ["O", 0.4404, 0.269, 0.8368], ["O", 0.3056, 0.0239, 0.4769], ["O", 0.7958, 0.1654, 0.7272], ["O", 0.4654, 0.1774, 0.3631], ["Lu", 0.75, 0.0601, 0.797], ["Lu", 0.0859, 0.8709, 0.5426], ["Lu", 0.7155, 0.6659, 0.375], ["Lu", 0.3889, 0.783, 0.3478], ["O", 0.1371, 0.6715, 0.7513], ["Zr", 0.6665, 0.3472, 0.3933], ["O", 0.8131, 0.9273, 0.7526], ["O", 0.5957, 0.1955, 0.446], ["O", 0.4534, 0.4893, 0.6975], ["O", 0.6198, 0.4046, 0.753], ["Lu", 0.9524, 0.0713, 0.3923], ["O", 0.826, 0.3205, 0.387], ["O", 0.9616, 0.3934, 0.5946], ["O", 0.3695, 0.2109, 0.6224], ["Lu", 0.7121, 0.9382, 0.5889], ["O", 0.9384, 0.0827, 0.6159], ["O", 0.5503, 0.1774, 0.7005], ["Lu", 0.3795, 0.5265, 0.4062], ["Lu", 0.4834, 0.6877, 0.7923], ["Lu", 0.0367, 0.4096, 0.4028], ["O", 0.6617, 0.6961, 0.8246], ["O", 0.9653, 0.7984, 0.7581], ["O", 0.9022, 0.4549, 0.7977], ["Lu", 0.5835, 0.4765, 0.8249], ["Lu", 0.7673, 0.3429, 0.7345], ["Lu", 0.5337, 0.3707, 0.6671], ["O", 0.5415, 0.9932, 0.3572], ["O", 0.8992, 0.8789, 0.5491], ["O", 0.3577, 0.4474, 0.3231], ["O", 0.9063, 0.8578, 0.3818], ["O", 0.056, 0.7691, 0.4695], ["Lu", 0.4949, 0.6516, 0.648], ["O", 0.3625, 0.8955, 0.6837], ["O", 0.1705, 0.0917, 0.5472], ["Zr", 0.317, 0.7904, 0.6065], ["O", 0.8675, 0.6781, 0.6589], ["O", 0.6042, 0.7513, 0.5354], ["O", 0.729, 0.3945, 0.6301], ["O", 0.1382, 0.6741, 0.6435], ["O", 0.3828, 0.6786, 0.7196], ["O", 0.1729, 0.0905, 0.3453], ["Lu", 0.9031, 0.8735, 0.6884], ["O", 0.9505, 0.6565, 0.5652], ["O", 0.3207, 0.9905, 0.7716], ["O", 0.2386, 0.5981, 0.3923], ["O", 0.5744, 0.4337, 0.3529], ["O", 0.5171, 0.8591, 0.6234], ["Zr", 0.3804, 0.1338, 0.5488], ["Lu", 0.1788, 0.5369, 0.6891], ["O", 0.7292, 0.1232, 0.629], ["O", 0.5524, 0.5312, 0.6008], ["Zr", 0.5241, 0.5327, 0.5207], ["O", 0.2534, 0.8666, 0.3859], ["O", 0.3118, 0.7004, 0.8229], ["Lu", 0.8577, 0.8418, 0.8122], ["O", 0.4247, 0.3187, 0.5183], ["O", 0.717, 0.7991, 0.6433], ["Lu", 0.7724, 0.6869, 0.5858], ["O", 0.6784, 0.6829, 0.2976], ["O", 0.4115, 0.7256, 0.276], ["O", 0.7814, 0.1002, 0.5318], ["O", 0.2543, 0.7195, 0.5359], ["O", 0.3509, 0.2206, 0.7266], ["O", 0.707, 0.5569, 0.5192], ["O", 0.1471, 0.4299, 0.7676], ["O", 0.4451, 0.8653, 0.4459], ["Zr", 0.7434, 0.2645, 0.5754], ["Lu", 0.1532, 0.4863, 0.5453], ["Zr", 0.7978, 0.3538, 0.8594], ["O", 0.5502, 0.1403, 0.5605], ["Lu", 0.9314, 0.2417, 0.6607], ["O", 0.9539, 0.4384, 0.692], ["Lu", 0.9625, 0.0838, 0.5245], ["H", 0.5503, 0.5054, 0.2014], ["H", 0.566, 0.056, 0.3293], ["H", 0.1448, 0.0355, 0.3148], ["H", 0.1029, 0.2919, 0.3188], ["H", 0.819, 0.1442, 0.9039], ["H", 0.0098, 0.7464, 0.7524], ["H", 0.9385, 0.0738, 0.8779], ["H", 0.055, 0.4516, 0.9123]]}, "definitions": "The barrier for holes is the channel's valence edge less the insulator's, and that for electrons is the insulator's conduction edge less the channel's. By our own rule, the glass's valence edge passes over one filled level for every 20 anions, which in oxides usually puts it 0.2 to 0.7 eV under the highest, and with nitrogen can put it further. Its conduction edge passes over up to as many empty levels that are spread over fewer than ten atoms.", "run_times": ["r²SCAN and HSE06 on the channel in our DFT code, 2 runs (3 to 12 atoms): 10 to 58 s each on 16 vCPUs (AMD EPYC).", "melt, quench and vibrations of the glass with PET-MAD, 6 runs (98 atoms): 1,719 to 1,880 s each on 4 vCPUs (AMD EPYC).", "r²SCAN relaxation of the glass in our DFT code, 6 runs (98 atoms): 248 to 1,108 s each on 16 vCPUs (AMD EPYC, Intel Xeon).", "levels of the glass in our DFT code, once with HSE06 and twice with dielectric-dependent PBE0, 6 runs (98 atoms): 368 to 1,515 s each on 16 vCPUs (AMD EPYC, Intel Xeon).", "melt and quench of the film with PET-MAD, 16 runs (126 atoms): 690 to 2,438 s each on 4 vCPUs (AMD EPYC, Intel Xeon).", "relaxation of the sheet on the film with PET-MAD and D3, 16 runs (162 atoms): 338 to 727 s each on 4 vCPUs (AMD EPYC).", "r²SCAN+rVV10 relaxation of the stack in our DFT code, 16 runs (162 atoms): 112 to 568 s each on 16 vCPUs (AMD EPYC, Intel Xeon)."]}